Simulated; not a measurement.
{"formula": "Lu2CuB4O10", "space_group": "P2_1/c", "property": "infrared spectrum", "method": {"name": "r²SCAN, from the harmonic vibrations at Γ and the Born charges, with those charges from Berry phases, and with the electronic permittivity in HSE06", "program": "dft", "known_error": "In our tests of r²SCAN on 200 measured infrared and Raman lines of 41 crystals, half of the frequencies were within 1.6% and nine in ten within 7%, soft ones worst, but no intensity was compared with a measurement; none of those tests was on a magnet."}, "notes": ["In our tests HSE06's electronic permittivity was 5% below the measured one in MnO, and 7 to 25% below PBEsol+U's in four oxides.", "By symmetry, the optical modes are 24Ag + 24Bg, seen in Raman spectra alone; and 26Au + 25Bu, seen in infrared spectra alone.", "Only a few kinds of bond are examined in naming a mode's motion, so it may also stretch others.", "The lines are at their harmonic, transverse frequencies. Stability away from Γ wasn't calculated. Intensities are areas, averaged over directions and for a mole of the formula as it's written. A relative one has the largest as 100, and is null where symmetry forbids the line. Brackets give the direction of the field that is absorbed. Only the main shares of the kinetic energy are given.", "The remaining notes are on the crystal's structure and ground state.", "r²SCAN can choose the wrong magnetic order, or give one to a crystal that really has none."], "caution": "Some of these results are doubtful; see the notes after them.", "values": {"infrared_active_lines": 51, "strongest_line_cm-1": 1122, "its_intensity_km_per_mol": 3733, "total_intensity_km_per_mol": 15384, "highest_polar_longitudinal_frequency_cm-1": 1303, "lines": [{"frequency_cm-1": 86, "symmetry": "Au (∥ b)", "relative_intensity": 0, "raman_active": false, "kinetic_energy": "Lu 82%"}, {"frequency_cm-1": 95, "symmetry": "Ag", "relative_intensity": null, "raman_active": true, "kinetic_energy": "Lu 96%"}, {"frequency_cm-1": 105, "symmetry": "Bg", "relative_intensity": null, "raman_active": true, "kinetic_energy": "Lu 97%"}, {"frequency_cm-1": 109, "symmetry": "Bu (⊥ b)", "relative_intensity": 0, "raman_active": false, "kinetic_energy": "Lu 55%, Cu 32%"}, {"frequency_cm-1": 110, "symmetry": "Au (∥ b)", "relative_intensity": 0, "raman_active": false, "kinetic_energy": "Lu 80%"}, {"frequency_cm-1": 116, "symmetry": "Ag", "relative_intensity": null, "raman_active": true, "kinetic_energy": "Lu 95%"}, {"frequency_cm-1": 150, "symmetry": "Bu (⊥ b)", "relative_intensity": 0, "raman_active": false, "kinetic_energy": "Cu 69%, Lu 25%"}, {"frequency_cm-1": 151, "symmetry": "Bg", "relative_intensity": null, "raman_active": true, "kinetic_energy": "Lu 95%"}, {"frequency_cm-1": 155, "symmetry": "Au (∥ b)", "relative_intensity": 0, "raman_active": false, "kinetic_energy": "Cu 69%, Lu 17%"}, {"frequency_cm-1": 155, "symmetry": "Ag", "relative_intensity": null, "raman_active": true, "kinetic_energy": "Lu 80%, O 17%"}, {"frequency_cm-1": 168, "symmetry": "Bu (⊥ b)", "relative_intensity": 3, "raman_active": false, "kinetic_energy": "Cu 44%, Lu 35%, O 18%"}, {"frequency_cm-1": 172, "symmetry": "Bg", "relative_intensity": null, "raman_active": true, "kinetic_energy": "Lu 90%"}, {"frequency_cm-1": 184, "symmetry": "Au (∥ b)", "relative_intensity": 1, "raman_active": false, "kinetic_energy": "Cu 54%, Lu 23%, O 19%"}, {"frequency_cm-1": 200, "symmetry": "Ag", "relative_intensity": null, "raman_active": true, "kinetic_energy": "O 76%, Lu 18%"}, {"frequency_cm-1": 204, "symmetry": "Au (∥ b)", "relative_intensity": 6, "raman_active": false, "kinetic_energy": "Cu 45%, O 31%, Lu 18%"}, {"frequency_cm-1": 204, "symmetry": "Bg", "relative_intensity": null, "raman_active": true, "kinetic_energy": "O 91%"}, {"frequency_cm-1": 208, "symmetry": "Bu (⊥ b)", "relative_intensity": 5, "raman_active": false, "kinetic_energy": "Lu 48%, O 25%, Cu 22%"}, {"frequency_cm-1": 222, "symmetry": "Au (∥ b)", "relative_intensity": 7, "raman_active": false, "kinetic_energy": "O 43%, Cu 37%"}, {"frequency_cm-1": 238, "symmetry": "Bu (⊥ b)", "relative_intensity": 5, "raman_active": false, "kinetic_energy": "O 71%, Cu 16%"}, {"frequency_cm-1": 244, "symmetry": "Ag", "relative_intensity": null, "raman_active": true, "kinetic_energy": "O 80%, B 18%"}, {"frequency_cm-1": 249, "symmetry": "Bg", "relative_intensity": null, "raman_active": true, "kinetic_energy": "O 90%"}, {"frequency_cm-1": 264, "symmetry": "Bu (⊥ b)", "relative_intensity": 2, "raman_active": false, "kinetic_energy": "O 80%"}, {"frequency_cm-1": 278, "symmetry": "Au (∥ b)", "relative_intensity": 0, "raman_active": false, "kinetic_energy": "O 81%"}, {"frequency_cm-1": 285, "symmetry": "Bu (⊥ b)", "relative_intensity": 11, "raman_active": false, "kinetic_energy": "O 56%, Cu 30%"}, {"frequency_cm-1": 297, "symmetry": "Bg", "relative_intensity": null, "raman_active": true, "kinetic_energy": "O 86%"}, {"frequency_cm-1": 313, "symmetry": "Ag", "relative_intensity": null, "raman_active": true, "kinetic_energy": "O 86%"}, {"frequency_cm-1": 322, "symmetry": "Au (∥ b)", "relative_intensity": 0, "raman_active": false, "kinetic_energy": "O 84%"}, {"frequency_cm-1": 325, "symmetry": "Bu (⊥ b)", "relative_intensity": 9, "raman_active": false, "kinetic_energy": "O 52%, Cu 42%"}, {"frequency_cm-1": 334, "symmetry": "Ag", "relative_intensity": null, "raman_active": true, "kinetic_energy": "O 94%"}, {"frequency_cm-1": 355, "symmetry": "Ag", "relative_intensity": null, "raman_active": true, "kinetic_energy": "O 77%, B 23%"}, {"frequency_cm-1": 362, "symmetry": "Bg", "relative_intensity": null, "raman_active": true, "kinetic_energy": "O 87%"}, {"frequency_cm-1": 367, "symmetry": "Au (∥ b)", "relative_intensity": 0, "raman_active": false, "kinetic_energy": "O 86%"}, {"frequency_cm-1": 373, "symmetry": "Bu (⊥ b)", "relative_intensity": 2, "raman_active": false, "kinetic_energy": "O 88%"}, {"frequency_cm-1": 400, "symmetry": "Bg", "relative_intensity": null, "raman_active": true, "kinetic_energy": "O 82%, B 18%"}, {"frequency_cm-1": 407, "symmetry": "Ag", "relative_intensity": null, "raman_active": true, "kinetic_energy": "O 89%"}, {"frequency_cm-1": 408, "symmetry": "Au (∥ b)", "relative_intensity": 0, "raman_active": false, "kinetic_energy": "O 84%"}, {"frequency_cm-1": 416, "symmetry": "Au (∥ b)", "relative_intensity": 1, "raman_active": false, "kinetic_energy": "O 77%"}, {"frequency_cm-1": 421, "symmetry": "Bu (⊥ b)", "relative_intensity": 1, "raman_active": false, "kinetic_energy": "O 95%"}, {"frequency_cm-1": 424, "symmetry": "Bg", "relative_intensity": null, "raman_active": true, "kinetic_energy": "O 88%"}, {"frequency_cm-1": 426, "symmetry": "Ag", "relative_intensity": null, "raman_active": true, "kinetic_energy": "O 93%"}, {"frequency_cm-1": 467, "symmetry": "Au (∥ b)", "relative_intensity": 0, "raman_active": false, "kinetic_energy": "O 83%"}, {"frequency_cm-1": 468, "symmetry": "Bg", "relative_intensity": null, "raman_active": true, "kinetic_energy": "O 82%, B 17%"}, {"frequency_cm-1": 474, "symmetry": "Bg", "relative_intensity": null, "raman_active": true, "kinetic_energy": "O 83%, B 17%"}, {"frequency_cm-1": 475, "symmetry": "Ag", "relative_intensity": null, "raman_active": true, "kinetic_energy": "O 89%"}, {"frequency_cm-1": 484, "symmetry": "Bu (⊥ b)", "relative_intensity": 0, "raman_active": false, "kinetic_energy": "O 89%"}, {"frequency_cm-1": 493, "symmetry": "Au (∥ b)", "relative_intensity": 0, "raman_active": false, "kinetic_energy": "O 84%"}, {"frequency_cm-1": 507, "symmetry": "Ag", "relative_intensity": null, "raman_active": true, "kinetic_energy": "O 97%"}, {"frequency_cm-1": 509, "symmetry": "Bg", "relative_intensity": null, "raman_active": true, "kinetic_energy": "O 95%"}, {"frequency_cm-1": 509, "symmetry": "Bu (⊥ b)", "relative_intensity": 4, "raman_active": false, "kinetic_energy": "O 85%"}, {"frequency_cm-1": 537, "symmetry": "Au (∥ b)", "relative_intensity": 0, "raman_active": false, "kinetic_energy": "O 85%"}, {"frequency_cm-1": 577, "symmetry": "Ag", "relative_intensity": null, "raman_active": true, "kinetic_energy": "O 87%"}, {"frequency_cm-1": 581, "symmetry": "Bg", "relative_intensity": null, "raman_active": true, "kinetic_energy": "O 65%, B 35%"}, {"frequency_cm-1": 585, "symmetry": "Bu (⊥ b)", "relative_intensity": 0, "raman_active": false, "kinetic_energy": "O 82%, B 16%"}, {"frequency_cm-1": 591, "symmetry": "Au (∥ b)", "relative_intensity": 7, "raman_active": false, "kinetic_energy": "O 87%"}, {"frequency_cm-1": 605, "symmetry": "Bu (⊥ b)", "relative_intensity": 6, "raman_active": false, "kinetic_energy": "O 85%"}, {"frequency_cm-1": 614, "symmetry": "Bg", "relative_intensity": null, "raman_active": true, "kinetic_energy": "O 95%"}, {"frequency_cm-1": 626, "symmetry": "Bu (⊥ b)", "relative_intensity": 0, "raman_active": false, "kinetic_energy": "O 83%, B 17%"}, {"frequency_cm-1": 632, "symmetry": "Ag", "relative_intensity": null, "raman_active": true, "kinetic_energy": "O 89%"}, {"frequency_cm-1": 648, "symmetry": "Bu (⊥ b)", "relative_intensity": 9, "raman_active": false, "kinetic_energy": "O 88%"}, {"frequency_cm-1": 650, "symmetry": "Au (∥ b)", "relative_intensity": 0, "raman_active": false, "kinetic_energy": "O 95%"}, {"frequency_cm-1": 654, "symmetry": "Ag", "relative_intensity": null, "raman_active": true, "kinetic_energy": "O 74%, B 26%"}, {"frequency_cm-1": 673, "symmetry": "Au (∥ b)", "relative_intensity": 1, "raman_active": false, "kinetic_energy": "O 77%, B 22%"}, {"frequency_cm-1": 675, "symmetry": "Bu (⊥ b)", "relative_intensity": 1, "raman_active": false, "kinetic_energy": "O 75%, B 24%"}, {"frequency_cm-1": 684, "symmetry": "Bg", "relative_intensity": null, "raman_active": true, "kinetic_energy": "O 79%, B 21%"}, {"frequency_cm-1": 705, "symmetry": "Ag", "relative_intensity": null, "raman_active": true, "kinetic_energy": "O 56%, B 44%", "motion": "stretches B–O"}, {"frequency_cm-1": 724, "symmetry": "Ag", "relative_intensity": null, "raman_active": true, "kinetic_energy": "O 77%, B 23%", "motion": "stretches B–O"}, {"frequency_cm-1": 725, "symmetry": "Au (∥ b)", "relative_intensity": 23, "raman_active": false, "kinetic_energy": "O 54%, B 45%", "motion": "stretches B–O"}, {"frequency_cm-1": 727, "symmetry": "Bg", "relative_intensity": null, "raman_active": true, "kinetic_energy": "O 70%, B 30%"}, {"frequency_cm-1": 733, "symmetry": "Au (∥ b)", "relative_intensity": 45, "raman_active": false, "kinetic_energy": "O 61%, B 39%", "motion": "stretches B–O"}, {"frequency_cm-1": 746, "symmetry": "Bg", "relative_intensity": null, "raman_active": true, "kinetic_energy": "O 65%, B 35%", "motion": "stretches B–O"}, {"frequency_cm-1": 769, "symmetry": "Bu (⊥ b)", "relative_intensity": 7, "raman_active": false, "kinetic_energy": "O 56%, B 44%", "motion": "stretches B–O"}, {"frequency_cm-1": 776, "symmetry": "Bg", "relative_intensity": null, "raman_active": true, "kinetic_energy": "O 94%"}, {"frequency_cm-1": 781, "symmetry": "Au (∥ b)", "relative_intensity": 2, "raman_active": false, "kinetic_energy": "O 90%"}, {"frequency_cm-1": 787, "symmetry": "Ag", "relative_intensity": null, "raman_active": true, "kinetic_energy": "O 78%, B 22%"}, {"frequency_cm-1": 810, "symmetry": "Bu (⊥ b)", "relative_intensity": 2, "raman_active": false, "kinetic_energy": "O 63%, B 37%", "motion": "stretches B–O"}, {"frequency_cm-1": 814, "symmetry": "Bg", "relative_intensity": null, "raman_active": true, "kinetic_energy": "O 71%, B 29%"}, {"frequency_cm-1": 823, "symmetry": "Au (∥ b)", "relative_intensity": 4, "raman_active": false, "kinetic_energy": "O 74%, B 26%"}, {"frequency_cm-1": 827, "symmetry": "Ag", "relative_intensity": null, "raman_active": true, "kinetic_energy": "B 59%, O 41%", "motion": "stretches B–O"}, {"frequency_cm-1": 830, "symmetry": "Bu (⊥ b)", "relative_intensity": 85, "raman_active": false, "kinetic_energy": "B 55%, O 45%", "motion": "stretches B–O"}, {"frequency_cm-1": 874, "symmetry": "Bu (⊥ b)", "relative_intensity": 5, "raman_active": false, "kinetic_energy": "O 79%, B 20%", "motion": "stretches B–O"}, {"frequency_cm-1": 876, "symmetry": "Au (∥ b)", "relative_intensity": 3, "raman_active": false, "kinetic_energy": "B 74%, O 26%", "motion": "stretches B–O"}, {"frequency_cm-1": 902, "symmetry": "Ag", "relative_intensity": null, "raman_active": true, "kinetic_energy": "B 69%, O 31%", "motion": "stretches B–O"}, {"frequency_cm-1": 938, "symmetry": "Bg", "relative_intensity": null, "raman_active": true, "kinetic_energy": "B 75%, O 25%", "motion": "stretches B–O"}, {"frequency_cm-1": 952, "symmetry": "Ag", "relative_intensity": null, "raman_active": true, "kinetic_energy": "O 97%", "motion": "stretches B–O"}, {"frequency_cm-1": 962, "symmetry": "Au (∥ b)", "relative_intensity": 18, "raman_active": false, "kinetic_energy": "B 63%, O 37%", "motion": "stretches B–O"}, {"frequency_cm-1": 965, "symmetry": "Bu (⊥ b)", "relative_intensity": 6, "raman_active": false, "kinetic_energy": "O 51%, B 49%", "motion": "stretches B–O"}, {"frequency_cm-1": 995, "symmetry": "Bu (⊥ b)", "relative_intensity": 1, "raman_active": false, "kinetic_energy": "B 89%", "motion": "stretches B–O"}, {"frequency_cm-1": 996, "symmetry": "Ag", "relative_intensity": null, "raman_active": true, "kinetic_energy": "B 89%", "motion": "stretches B–O"}, {"frequency_cm-1": 1014, "symmetry": "Bg", "relative_intensity": null, "raman_active": true, "kinetic_energy": "B 62%, O 38%", "motion": "stretches B–O"}, {"frequency_cm-1": 1015, "symmetry": "Au (∥ b)", "relative_intensity": 4, "raman_active": false, "kinetic_energy": "B 71%, O 29%", "motion": "stretches B–O"}, {"frequency_cm-1": 1027, "symmetry": "Bu (⊥ b)", "relative_intensity": 15, "raman_active": false, "kinetic_energy": "B 64%, O 36%", "motion": "stretches B–O"}, {"frequency_cm-1": 1034, "symmetry": "Bg", "relative_intensity": null, "raman_active": true, "kinetic_energy": "B 64%, O 36%", "motion": "stretches B–O"}, {"frequency_cm-1": 1044, "symmetry": "Ag", "relative_intensity": null, "raman_active": true, "kinetic_energy": "B 74%, O 26%", "motion": "stretches B–O"}, {"frequency_cm-1": 1049, "symmetry": "Bg", "relative_intensity": null, "raman_active": true, "kinetic_energy": "B 71%, O 29%", "motion": "stretches B–O"}, {"frequency_cm-1": 1067, "symmetry": "Au (∥ b)", "relative_intensity": 0, "raman_active": false, "kinetic_energy": "B 70%, O 30%", "motion": "stretches B–O"}, {"frequency_cm-1": 1087, "symmetry": "Au (∥ b)", "relative_intensity": 4, "raman_active": false, "kinetic_energy": "B 63%, O 37%", "motion": "stretches B–O"}, {"frequency_cm-1": 1101, "symmetry": "Ag", "relative_intensity": null, "raman_active": true, "kinetic_energy": "B 71%, O 29%", "motion": "stretches B–O"}, {"frequency_cm-1": 1112, "symmetry": "Bg", "relative_intensity": null, "raman_active": true, "kinetic_energy": "B 65%, O 35%", "motion": "stretches B–O"}, {"frequency_cm-1": 1122, "symmetry": "Bu (⊥ b)", "relative_intensity": 100, "raman_active": false, "kinetic_energy": "B 77%, O 22%", "motion": "stretches B–O"}]}, "structure": {"cell": {"a": 4.525, "b": 7.176, "c": 9.25, "beta": 89.8}, "sites": [["Lu", "4e", 0.0023, 0.1029, 0.3352], ["Cu", "2a", 0, 0, 0], ["B", "4e", 0.4632, 0.7307, 0.9201], ["B", "4e", 0.4695, 0.0974, 0.8368], ["O", "4e", 0.214, 0.5898, 0.6663], ["O", "4e", 0.2312, 0.6088, 0.9597], ["O", "4e", 0.3215, 0.5897, 0.3612], ["O", "4e", 0.3374, 0.164, 0.6984], ["O", "4e", 0.3537, 0.2214, 0.9519]], "relaxed_in": "r²SCAN", "starting_structure": "a measured one from the Crystallography Open Database"}, "ground_state": {"method": "r²SCAN", "program": "dft", "energy_above_hull_meV_per_atom": 0, "magnetic_order": "ferromagnetic", "kind_of_order_is_decided_in_this_method": false}, "notes_on_the_results": {"notes": ["The second strongest line, at 830 cm⁻¹, is 85% as strong as the strongest, so a small error could make them change places.", "The Born charges, as means over directions and each element's atoms, are 3.74 for Lu, 1.91 for Cu, 2.57 for B and −1.97 for O. A line's dipole needn't follow from the mean Born charges, since their principal values run from −2.82 to −1.25 for O.", "The remaining notes are on the crystal's structure and ground state.", "The magnetic order is undecided, since the lowest states are too close to rank with confidence.", "Without a U, the gap in r²SCAN of a compound with moments on an open d shell can be several times too narrow."]}, "run_times": {"this_property": ["r²SCAN finite-difference Γ-point phonons with their ground state (34 atoms, 90 k-points, spin-polarised): 38 min on 16 vCPUs (Intel Xeon).", "r²SCAN single point with Berry-phase polarisation, 52 runs (34 atoms, 192 k-points, spin-polarised): 51 s to 4.6 min each on 16 vCPUs, summing to 1.9 h.", "HSE06 single point (34 atoms, 36 k-points, spin-polarised): 3.1 min on 16 vCPUs (Intel Xeon).", "HSE06 DFPT permittivity and Born charges with their ground state (34 atoms, 36 k-points, further k-points of its own for the field's response, spin-polarised): 19 min on 32 vCPUs (Intel Xeon).", "Together these used 51 vCPU-hours."]}}